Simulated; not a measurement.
{"material": "Cmcm V₂B₃(111) on R-3m Bi₄Se₃(0001)", "family": "joints between two conductors", "design": {"substrate": "Bi4Se3", "film": "V2B3", "fit": 1}, "method": "One abrupt interface between two stoichiometric slabs in vacuum, at 0 K, with the film strained to the substrate. Indices are on the axes of each space group's standard setting. Each crystal was relaxed beforehand in r²SCAN+rVV10 in VASP. The learned potential PET-MAD ranked its faces and endings, and with D3 chose the arrangement, and but for magnetic metals and some other magnets set the film's thinning and inner displacements and each slab's far face, which DFT holds as they are. r²SCAN+rVV10 in our DFT code (PAW, 480 eV, dipole correction) relaxed up to 6 Å on each side of the interface, and the same atoms of each slab alone, for up to three pairs of endings. The values are those of the pair with the highest work of separation less the cost of its two cuts, which is the potential's less what the bare slabs gain in DFT.", "check_against_measurements": {"summary": "The works were compared with published values for 30 pairs. The 6 pairs of solid elements, whose values rest on estimated surface energies, were 0.27 J/m² off (root mean square), but the 24 of a metal on a carbide, nitride or boride, mostly measured as liquid drops and then raised by 28% (the median by which the solid metals' calculated surface energies exceed their liquids' measured surface tensions), were 1.3 J/m² too high on average, and their differences hardly beat predicting none (1.15 against 1.26 J/m²). The work functions of 41 faces, nearly all of elements, were 0.31 eV off, and 0.11 eV too low on average. Works between other compounds, and the distance, are unchecked. About a fifth of the library was added after this comparison: most of its magnets, ordered alloys and semimetals, every crystal of over 24 atoms, and those with Pr, Nd or a noble gas.", "properties": {"work of separation": {"bar": "missed, with an error in a change of 1.18 J/m², against a bar of 0.45 and 1.44 for predicting no change", "least_change_taken_as_resolved": "1.45 J/m²"}, "contact potential": {"bar": "missed, with an error in a change of 0.41 eV, against a bar of 0.30 and 0.82 for predicting no change", "least_change_taken_as_resolved": "0.45 eV"}}}, "warnings": ["Nothing tests how far the two crystals would react in time, or whether this interface could be grown. Other faces, endings or oxygen contents can give very different values."], "caution": "Some of these results are doubtful; see the notes after them.", "substrate": {"formula": "Bi4Se3", "space_group": "R-3m", "lattice_lengths_A": [4.275, 4.275, 40.73], "face": "(0001)", "cells_in_the_ending": 1, "outer_planes_before_relaxing": "Bi, Bi at 1.7 Å", "on_the_relaxed_bare_face": "each element's outermost atom lies at a depth of 0.0 Å for Bi and 4.3 Å for Se", "bare_work_function_eV": 4.43}, "film": {"formula": "V2B3", "space_group": "Cmcm", "lattice_lengths_A": [3.02, 18.328, 2.968], "face": "(111)", "cells_in_the_ending": 1, "outer_planes_before_relaxing": "V₂B, B at 0.3 Å, VB₂ at 0.8 Å, VB₂ at 1.6 Å", "on_the_relaxed_bare_face": "each element's outermost atom lies at a depth of 0.0 Å for B and 0.1 Å for V", "note": "The lattice lengths are the unstrained crystal's, and the bare levels the strained film's.", "bare_work_function_eV": 4.84}, "fit": "2 cells of V₂B₃(111) on 5 of Bi₄Se₃(0001), with [10-1] along [1-210], in 79.1 Å² and 135 atoms; the film is strained by +1.0% and +0.3% in the plane and +0.0% along its normal", "values": {"work_of_separation_J_per_m2": 1.05, "shortest_distance_across_A": 2.41, "contact_potential_eV": 0.41}, "standard_errors": {"work_of_separation_J_per_m2": 0.02, "contact_potential_eV": 0.29, "shortest_distance_across_A": 0.21}, "definitions": {"work_of_separation_J_per_m2": "The energy to part the interface into two relaxed slabs, with the film still strained.", "shortest_distance_across_A": "The shortest distance between an atom of the substrate and one of the film.", "contact_potential_eV": "The film's work function less the substrate's, on the bare faces that join.", "standard_errors": "Rough allowances for tied endings, a field in a slab, charge in r²SCAN's bands or a semimetal's gap on the k-mesh. They aren't statistical, and leave out the method's own error."}, "search": ["the learned potential PET-MAD, with D3's dispersion, relaxed 96 placings of 6 pairs of endings, and has a work of separation of 1.18 J/m² for this one", "Bi₄Se₃ ends, before relaxing and in one cell of its face, in Bi, Bi at 1.7 Å", "V₂B₃ ends, before relaxing and in one cell of its face, in V₂B, B at 0.3 Å, VB₂ at 0.8 Å, VB₂ at 1.6 Å"], "other_endings": ["in the same DFT with Bi₄Se₃ ending in Se, Bi at 1.5 Å, which ranks 0.04 J/m² behind: contact potential −0.16 eV and work of separation 1.01 J/m², with a bare work function of 5.00 eV for Bi₄Se₃ and B–Se nearest across (its joined cell's furthest atom, of Bi, moved 3.91 Å; less sure, for a rearranged joined cell and the start of a reaction or of mixing)", "in the same DFT with V₂B₃ ending in VB₂, VB₂ at 0.9 Å, V₂B at 1.5 Å, B at 1.7 Å, which ranks 0.06 J/m² behind: contact potential +0.25 eV and work of separation 0.98 J/m², with a bare work function of 4.67 eV for V₂B₃ and B–Bi nearest across (its joined cell's furthest atom, of Bi, moved 1.88 Å; less sure, for a rearranged joined cell and a slab that may have changed form)", "another pair of endings ties with the first, in this ranking or in the potential's alone, so its values could have come first"], "bonding": "shortest distance across 2.41 Å (B–Bi, the film's atom first); contacts within 1.17 times their covalent radii and 0.7 Å of both atoms' shortest: B–Bi 3.8 per nm² at 2.41–2.48 Å, V–Bi 12.6 per nm² at 2.74–3.37 Å", "structure": {"cell_A": [[4.275, 0.0, 0.0], [-2.137, 18.51, 0.0], [0.0, 0.0, 38.4]], "symbols": "Se Bi Se Bi Se Bi Bi Se Bi Se Bi Se Bi Bi Se Bi Se Bi Se Bi Bi Se Bi Se Bi Se Bi Bi Se Bi Se Bi Se Bi Bi B V B B V B B V V B B V B B V B B V V B B V B B V B B V V B B V B B V B B V V B B V B B V B B V V B B V B B V B B V V B B V B B V B B V V B B V B B V B B V V B B V B B V B B V V B B V B B V B B V V B", "substrate_atoms": 35, "positions_from_the_learned_potential_A": [[2.14, 3.71, 7.47], [0.0, 2.47, 8.93], [2.14, 1.24, 10.83], [2.14, 3.7, 12.65], [0.01, 2.47, 14.16], [3.41, 0.93, 17.01], [0.01, 3.1, 19.08], [0.0, 7.41, 7.47], [2.14, 6.18, 8.93], [0.0, 4.94, 10.83], [-0.0, 7.4, 12.65], [2.14, 6.16, 14.16], [2.17, 3.85, 17.09], [1.22, 6.6, 18.76], [2.14, 11.11, 7.47], [0.0, 9.88, 8.93], [2.14, 8.64, 10.83], [2.14, 11.11, 12.65], [0.0, 9.89, 14.12], [1.97, 8.77, 16.54], [2.17, 10.3, 19.78], [0.0, 14.81, 7.47], [2.14, 13.58, 8.93], [0.0, 12.34, 10.83], [-0.0, 14.81, 12.65], [2.14, 13.56, 14.17], [-0.18, 10.77, 17.3], [1.57, 13.72, 18.92], [0.0, 0.0, 7.47], [0.0, 17.28, 8.93], [2.14, 16.05, 10.83], [2.14, 18.51, 12.65], [-0.0, 17.29, 14.18], [-0.5, 15.39, 17.59], [-0.59, 18.1, 19.02], [3.3, 0.91, 30.93], [1.07, 0.11, 30.7], [1.15, 17.78, 30.73], [-0.98, 12.9, 30.19], [1.09, 11.97, 30.01], [2.17, 1.96, 30.24], [0.06, 16.88, 29.75], [2.19, 16.28, 29.51], [0.05, 14.59, 29.32], [2.19, 13.94, 29.42], [1.19, 1.19, 28.86], [3.31, 0.33, 28.72], [-0.95, 17.96, 28.67], [1.19, 13.14, 28.14], [-0.95, 12.27, 27.99], [0.12, 2.16, 27.92], [2.26, 17.16, 27.52], [0.13, 16.48, 27.46], [2.27, 14.86, 27.28], [0.13, 14.19, 27.19], [3.36, 1.42, 26.76], [1.23, 0.57, 26.67], [1.22, 18.21, 26.57], [-0.9, 13.38, 26.03], [1.24, 12.52, 25.93], [2.31, 2.41, 25.83], [0.17, 17.4, 25.44], [2.32, 16.73, 25.36], [0.18, 15.1, 25.17], [2.32, 14.43, 25.1], [1.27, 1.67, 24.67], [3.4, 0.81, 24.58], [-0.86, 18.46, 24.48], [1.28, 13.62, 23.93], [-0.86, 12.76, 23.86], [1.28, 11.9, 23.73], [-1.92, 17.66, 23.35], [0.23, 16.96, 23.27], [2.36, 15.34, 23.07], [0.22, 14.66, 22.97], [3.46, 1.92, 22.46], [1.33, 1.06, 22.54], [3.47, 0.21, 22.29], [-0.8, 13.83, 21.69], [1.35, 13.03, 21.83], [-0.83, 12.14, 21.66], [0.29, 17.81, 21.29], [-1.86, 17.17, 21.25], [0.3, 15.59, 20.97], [2.42, 14.97, 20.93], [0.09, 10.16, 30.93], [2.14, 9.36, 30.7], [0.08, 8.52, 30.73], [2.23, 3.64, 30.19], [0.02, 2.72, 30.01], [-1.04, 11.22, 30.24], [3.26, 7.63, 29.75], [1.12, 7.03, 29.51], [3.25, 5.33, 29.32], [1.12, 4.69, 29.42], [2.26, 10.44, 28.86], [0.11, 9.58, 28.72], [2.26, 8.71, 28.67], [0.12, 3.89, 28.14], [2.25, 3.01, 27.99], [1.19, 11.42, 27.92], [1.2, 7.91, 27.52], [3.34, 7.23, 27.46], [1.2, 5.6, 27.28], [3.34, 4.93, 27.19], [0.15, 10.68, 26.76], [2.3, 9.83, 26.67], [0.15, 8.96, 26.57], [2.3, 4.12, 26.03], [0.17, 3.26, 25.93], [-0.9, 11.66, 25.83], [-0.89, 8.14, 25.44], [1.25, 7.48, 25.36], [3.39, 5.85, 25.18], [1.25, 5.18, 25.11], [2.33, 10.93, 24.69], [0.2, 10.07, 24.59], [2.34, 9.2, 24.5], [0.21, 4.37, 23.94], [2.35, 3.51, 23.86], [0.2, 2.65, 23.72], [1.29, 8.41, 23.35], [-0.84, 7.72, 23.28], [1.3, 6.1, 23.09], [3.43, 5.41, 22.98], [0.27, 11.18, 22.5], [2.41, 10.31, 22.59], [0.27, 9.46, 22.34], [2.4, 4.58, 21.71], [0.27, 3.79, 21.84], [2.33, 2.89, 21.68], [-0.77, 8.6, 21.27], [1.38, 7.96, 21.25], [3.49, 6.37, 20.99], [1.32, 5.68, 20.98]], "relaxed_positions_A": [[2.14, 3.71, 7.47], [0.0, 2.47, 8.93], [2.14, 1.24, 10.83], [2.14, 3.7, 12.65], [0.02, 2.48, 14.17], [3.4, 0.85, 17.02], [-0.02, 3.01, 19.06], [0.0, 7.41, 7.47], [2.14, 6.18, 8.93], [0.0, 4.94, 10.83], [0.0, 7.4, 12.65], [2.14, 6.18, 14.17], [2.13, 3.86, 17.13], [1.34, 6.6, 18.77], [2.14, 11.11, 7.47], [0.0, 9.88, 8.93], [2.14, 8.64, 10.83], [2.14, 11.11, 12.65], [0.01, 9.89, 14.12], [1.75, 8.86, 16.55], [1.96, 10.37, 19.82], [0.0, 14.81, 7.47], [2.14, 13.58, 8.93], [0.0, 12.34, 10.83], [0.0, 14.81, 12.65], [2.14, 13.57, 14.17], [-0.42, 10.86, 17.37], [1.68, 13.8, 18.85], [0.0, 0.0, 7.47], [0.0, 17.28, 8.93], [2.14, 16.05, 10.83], [2.14, 18.51, 12.65], [0.0, 17.29, 14.19], [-0.39, 15.38, 17.38], [-0.61, 18.0, 18.97], [3.3, 0.89, 30.95], [1.08, 0.09, 30.71], [1.16, 17.76, 30.75], [-0.97, 12.88, 30.2], [1.09, 11.96, 30.03], [2.17, 1.95, 30.25], [0.06, 16.87, 29.77], [2.2, 16.27, 29.52], [0.05, 14.58, 29.34], [2.2, 13.93, 29.44], [1.2, 1.17, 28.88], [3.32, 0.32, 28.74], [-0.94, 17.95, 28.68], [1.19, 13.13, 28.16], [-0.95, 12.26, 28.01], [0.12, 2.15, 27.94], [2.27, 17.15, 27.54], [0.14, 16.47, 27.48], [2.28, 14.84, 27.3], [0.14, 14.17, 27.21], [3.36, 1.41, 26.78], [1.23, 0.56, 26.68], [1.23, 18.2, 26.59], [-0.9, 13.37, 26.05], [1.24, 12.51, 25.95], [2.31, 2.39, 25.85], [0.18, 17.38, 25.44], [2.32, 16.72, 25.37], [0.19, 15.09, 25.19], [2.32, 14.42, 25.11], [1.27, 1.66, 24.67], [3.41, 0.8, 24.58], [-0.86, 18.45, 24.48], [1.28, 13.61, 23.94], [-0.86, 12.75, 23.86], [1.27, 11.89, 23.75], [-1.93, 17.65, 23.35], [0.23, 16.95, 23.27], [2.36, 15.33, 23.08], [0.21, 14.64, 22.99], [3.46, 1.9, 22.46], [1.34, 1.04, 22.54], [3.48, 0.2, 22.28], [-0.8, 13.81, 21.67], [1.32, 13.0, 21.83], [-0.84, 12.12, 21.68], [0.27, 17.8, 21.28], [-1.86, 17.16, 21.26], [0.3, 15.58, 20.99], [2.41, 14.97, 20.91], [0.1, 10.15, 30.95], [2.15, 9.35, 30.71], [0.09, 8.51, 30.75], [2.23, 3.63, 30.2], [0.02, 2.7, 30.03], [-1.03, 11.21, 30.25], [3.27, 7.61, 29.77], [1.13, 7.01, 29.52], [3.26, 5.32, 29.34], [1.13, 4.68, 29.44], [2.26, 10.43, 28.88], [0.11, 9.57, 28.74], [2.26, 8.7, 28.68], [0.12, 3.87, 28.16], [2.26, 3.0, 28.01], [1.19, 11.41, 27.94], [1.2, 7.89, 27.54], [3.34, 7.22, 27.48], [1.21, 5.59, 27.3], [3.34, 4.92, 27.21], [0.16, 10.66, 26.78], [2.3, 9.81, 26.68], [0.16, 8.94, 26.59], [2.31, 4.11, 26.05], [0.17, 3.25, 25.95], [-0.89, 11.65, 25.85], [-0.89, 8.13, 25.45], [1.26, 7.46, 25.38], [3.4, 5.83, 25.2], [1.25, 5.17, 25.12], [2.34, 10.91, 24.7], [0.2, 10.05, 24.6], [2.35, 9.19, 24.51], [0.21, 4.36, 23.95], [2.35, 3.51, 23.86], [0.2, 2.64, 23.73], [1.29, 8.39, 23.36], [-0.83, 7.7, 23.3], [1.3, 6.08, 23.1], [3.42, 5.41, 22.99], [0.26, 11.15, 22.52], [2.43, 10.3, 22.59], [0.27, 9.44, 22.34], [2.4, 4.58, 21.7], [0.26, 3.78, 21.83], [2.34, 2.89, 21.69], [-0.8, 8.58, 21.29], [1.37, 7.96, 21.22], [3.49, 6.38, 20.98], [1.29, 5.66, 20.99]], "largest_force_eV_per_A": 0.064}, "notes_on_the_results": {"warnings": ["Bi₄Se₃ has few states at its Fermi level, which its faces, strain or doping can therefore move, and it's calculated without spin–orbit coupling.", "The joined cell has rearranged, moving an atom of Bi in Bi₄Se₃ by 2.4 Å, and another search could end elsewhere."]}, "run_times": ["structure search with the learned potential PET-MAD and D3 (135 atoms): 570 s on 16 vCPUs (AMD EPYC).", "r²SCAN+rVV10 relaxation of a slab in our DFT code, 7 runs (35 to 135 atoms): 63 to 350 s each on 16 vCPUs (AMD EPYC, Intel Xeon).", "r²SCAN+rVV10 single point of a slab in our DFT code, 3 runs (135 atoms): 252 to 403 s each on 60 vCPUs (AMD EPYC, Intel Xeon).", "r²SCAN+rVV10 single point of a slab in our DFT code, 4 runs (35 to 100 atoms): 87 to 230 s each on 16 vCPUs (AMD EPYC)."]}